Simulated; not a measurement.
{"formula": "La2Ge3Si", "space_group": "Fmmm", "property": "plasma frequency and Fermi velocity", "method": {"name": "r²SCAN", "program": "The DFT code and BoltzTraP2 26.3.1", "known_error": "In our tests on 28 metals, its plasma frequencies missed the measured ones by 13% in the median and were mostly too high, most of all in the magnets Fe and FeSn, at 1.7 and 2.6 times the measured."}, "notes": ["BoltzTraP2 interpolated the bands from 2325 irreducible k-points. The sums over the Fermi surface are at 300 K, without spin–orbit coupling. The plasma frequency is Drude's, unscreened. All electrons are taken to have one mean free path λ, which isn't calculated. Correlations that make electrons heavier are left out."], "caution": "The crystal's structure or ground state is in some doubt; see the notes after the results.", "structure": {"cell": {"a": 8.15, "b": 8.702, "c": 16.017}, "sites": [["La", "8f", 0.25, 0.25, 0.25], ["La", "8h", 0, 0.2509, 0], ["Ge", "8i", 0, 0, 0.1771], ["Ge", "16n", 0.2482, 0, 0.4166], ["Si", "8i", 0, 0, 0.3335]], "relaxed_in": "r²SCAN", "starting_structure": "a calculated one from the Alexandria database"}, "values": {"plasma_frequency_eV": 4.34, "rms_fermi_velocity_1e5_m_per_s": 5.67, "resistivity_times_mean_free_path_1e-16_ohm_m2": 16.4, "lowest_plasma_frequency_eV": 2.86, "highest_plasma_frequency_eV": 5.7, "resistivity_times_mean_free_path_along_best_axis_1e-16_ohm_m2": 10.6, "resistivity_times_mean_free_path_along_worst_axis_1e-16_ohm_m2": 29.8}, "ground_state": {"method": "r²SCAN", "program": "dft", "energy_above_hull_meV_per_atom": 62, "magnetic_order": "none"}, "notes_on_the_results": {"notes": ["The plasma frequency is 5.70 eV along c, 4.00 along a and 2.86 along b, with a root mean square of 4.34. On their own k-mesh, these sums have 0.53 states per eV and atom at the Fermi level.", "The resistivity times λ is 10.6 × 10⁻¹⁶ Ω m² along c, 18.1 along a and 29.8 along b, with a harmonic mean of 16.4.", "The remaining notes are on the crystal's structure and ground state.", "Another structure of this formula, one from OQMD in space group Imm2, lies 32 meV per atom below the crystal."]}, "run_times": {"this_property": ["r²SCAN single point with band energies, 10 runs (12 atoms, 189 k-points): from 10 s (bands at 54 k-points) to 3.1 min (bands at 1,163 k-points) on 16 vCPUs, summing to 6.7 min.", "BoltzTraP2, band interpolation and Boltzmann transport, 5 runs (12 atoms, 8 bands): from 3 s (54 irreducible k-points) to 27 s (2,325 irreducible k-points) on 4 vCPUs (Intel Xeon), summing to 45 s.", "Together these used 1.8 vCPU-hours."]}}